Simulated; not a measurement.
{"material": "amorphous SiO₂/largely crystalline HfO₂ with an oxide layer of 75% Ti and 25% Hg", "family": "dipole layers between amorphous silica and largely crystalline hafnia", "design": {"dopant": "Ti", "codopant": "Hg", "share": 25}, "added_cations_1e14_per_cm2": {"Hg": 1.81, "Ti": 5.44}, "method": "Learned potentials made this structure. NEP89 quenched the two films, and PET-MAD relaxed them, and then, with every mass set to 25 u, melted the middle of the stack at 5000 K, held it at 3200 K for 4.5 ps, cooled it to 1400 K in 9 ps and then to 100 K, and relaxed it. r²SCAN at 500 eV (PAW, Γ point, dipole correction) then relaxed it for up to 12 steps, towards 0.12 eV/Å. Atoms tagged 0 stayed where the potentials put them, and those tagged 2 moved as one body. The undoped stacks' and crystalline oxides' values were calculated beforehand in the DFT code, with the same PAW files. A threshold shift is the vacuum step of a blank, which is the same stack with a layer of HfO₂, less this stack's.", "check_against_measurements": "This method missed its check: for six elements, differences between mean shifts were 0.32 V off, where 0.25 was allowed and predicting no change gives 0.44. That supports a large change's direction, and not its size. The other quantities are unchecked. No measured shift was compared for Hg. Measured with Ti alone, in other stacks: about +0.25 V for 1 nm of its oxide (Maeng et al., Applied Physics Letters 96, 082905, 2010).", "limits": "There is no silicon channel, gate metal or fixed charge, and the layer was put at the interface by hand. The potentials have no explicit long-range electrostatics. PET-MAD's energies favour large dipoles more than r²SCAN's do, so it probably exaggerates differences between layers. The slab's free faces can set its gap. The melt's height is fixed by an assumed volume for each oxide, which the added thickness mostly repeats.", "note": "This is one small glass. Its step scatters from glass to glass by 0.6 to 1.2 V, depending on the layer, so only the mean of many is a prediction. A state's shares are as the DFT code divides it among the atoms, and another division would give other shares.", "zero_of_the_shifts": "The blank only adds HfO₂ to HfO₂, which should shift nothing, yet its vacuum step lies 0.26 ± 0.05 V from that of the stack with no layer, for an unknown cause. So the zero of these shifts is unsure by about that much, and those from the blank were mostly more negative than the measured ones.", "threshold_shift_of_all_cells_V": {"mean": -0.39, "standard_error": 0.068, "cells": 112, "mean_from_the_stack_with_no_layer": -0.12}, "r2SCAN": {"vacuum_step_hafnia_less_silica_eV": -0.296, "slab_gap_eV": 2.715, "highest_filled_state_shares": {"O": 0.95, "Si": 0.0, "Hf": 0.05, "Ti": 0.0, "Hg": 0.0}, "lowest_empty_state_shares": {"O": 0.2, "Si": 0.01, "Hf": 0.01, "Ti": 0.78, "Hg": 0.0}, "threshold_shift_V": -0.588, "largest_force_left_eV_per_angstrom": 0.118, "dopants": {"Hg": {"effective_coordination_number": 1.99, "oxygen_bond_angstrom": 1.996, "share_of_its_oxygens_on_Si": 0.0, "share_of_its_oxygens_on_Hf": 0.5}, "Ti": {"effective_coordination_number": 3.97, "oxygen_bond_angstrom": 1.836, "share_of_its_oxygens_on_Si": 0.3, "share_of_its_oxygens_on_Hf": 0.45}}, "Si_O_Si_bridges": 45, "oxygens_on_one_Si": 6, "O_O_bonds": 0}, "structure_from_the_learned_potentials": {"cell_angstrom": [10.5, 10.5, 29.0], "elements": "O Si O O O O Si O O O Si O O Si O O Si Si Si O O Si O O O Si Si O Si O O O Si O O Si Si O O Si O Si O Si O O O O Si Si O O Si O O Si O O Si O O O O O O O Si O O O Si O O O Hf O O O O O Hf O O Hf O O Hf O O O Hf O O O Hf O O O Hf O Hf O O O O O O O O O O O Hf O O Hf Hf Hf O O Hf O O Hf Hf Hf Hf Hf Hf Hf O O O Hf Hf Hf O O O O O O Hf O O O Ti Hg Ti O Ti Ti Ti O O O O Hg O O O O O O Ti O", "tags": "0100100010110011011101001011001101001001100010000001001000010111011011111122122211121122122121122121112221121222221121222221212221111111211112121111111111111111111111", "positions_angstrom": [[7.891, 5.193, 6.463], [9.274, 1.857, 10.537], [6.822, 0.282, 8.193], [1.609, 0.13, 8.144], [1.774, 1.591, 10.43], [0.536, 1.276, 6.022], [8.693, 3.921, 7.128], [8.406, 7.182, 8.165], [3.491, 9.074, 12.092], [0.491, 7.145, 8.057], [8.889, 4.833, 10.207], [7.765, 1.747, 10.006], [2.058, 3.404, 5.514], [9.74, 7.282, 9.103], [9.978, 6.057, 10.163], [6.89, 8.541, 10.022], [4.563, 2.6, 8.402], [2.324, 8.25, 11.293], [2.74, 5.349, 11.806], [7.555, 5.715, 10.602], [5.439, 8.671, 7.896], [10.024, 9.446, 11.264], [3.94, 5.146, 5.375], [1.858, 6.798, 5.784], [3.185, 5.413, 10.246], [4.308, 0.776, 6.073], [6.561, 7.045, 10.652], [1.134, 9.323, 11.306], [6.03, 9.64, 9.047], [7.02, 7.79, 5.99], [5.187, 10.275, 13.298], [3.732, 1.335, 12.013], [7.302, 1.797, 8.459], [9.656, 8.724, 9.845], [4.41, 7.724, 5.629], [0.564, 7.515, 6.461], [6.236, 7.117, 13.898], [9.622, 7.086, 5.833], [4.414, 2.258, 5.325], [2.984, 2.421, 11.089], [9.573, 0.524, 11.46], [1.221, 1.483, 8.946], [6.127, 2.892, 8.5], [3.434, 6.524, 6.111], [3.596, 5.464, 13.188], [3.928, 3.719, 7.447], [5.436, 10.142, 5.716], [4.317, 1.161, 7.665], [8.194, 6.815, 6.584], [3.628, 3.622, 5.858], [8.135, 2.38, 7.175], [1.888, 6.787, 11.938], [0.884, 2.815, 6.443], [3.536, 6.479, 7.72], [10.122, 1.57, 9.188], [1.424, 10.497, 6.522], [8.848, 4.271, 8.688], [2.868, 0.084, 5.785], [5.616, 8.594, 6.28], [9.345, 3.459, 11.054], [0.703, 9.109, 6.203], [6.29, 7.213, 12.268], [2.376, 3.73, 11.86], [5.106, 10.302, 10.29], [10.112, 3.799, 6.354], [3.975, 2.766, 9.877], [3.741, 6.626, 9.31], [1.507, 2.741, 7.959], [5.283, 6.614, 9.777], [7.024, 10.035, 16.104], [4.495, 10.387, 11.839], [2.94, 7.957, 9.815], [1.567, 8.902, 17.552], [6.75, 8.6, 19.735], [10.18, 0.591, 22.146], [8.433, 9.974, 21.859], [8.458, 0.765, 18.164], [6.681, 9.652, 23.671], [8.431, 7.251, 21.667], [8.428, 2.001, 21.66], [10.101, 4.813, 18.097], [8.291, 3.562, 17.982], [7.668, 7.724, 14.471], [4.93, 8.505, 23.248], [10.189, 6.112, 20.0], [10.234, 0.892, 19.995], [1.429, 8.507, 23.252], [1.429, 4.728, 21.862], [9.412, 5.5, 13.364], [4.929, 9.975, 21.856], [8.429, 3.252, 23.246], [10.196, 3.382, 19.632], [8.43, 4.726, 21.859], [1.531, 3.827, 17.956], [8.473, 7.427, 19.551], [3.181, 1.96, 23.615], [3.184, 7.211, 23.624], [4.897, 7.798, 14.555], [6.68, 5.84, 22.15], [3.235, 0.848, 19.942], [10.273, 10.254, 18.239], [2.152, 8.66, 14.669], [4.928, 4.727, 21.86], [6.676, 7.212, 23.619], [6.679, 1.96, 23.613], [3.087, 6.079, 19.787], [0.348, 2.773, 14.13], [4.926, 7.252, 21.664], [3.103, 8.627, 19.592], [4.928, 2.001, 21.659], [10.176, 1.958, 23.618], [1.429, 9.976, 21.859], [3.179, 0.591, 22.144], [1.426, 7.254, 21.669], [9.828, 10.105, 16.162], [8.454, 2.244, 19.555], [8.431, 8.504, 23.25], [3.381, 4.723, 18.16], [3.178, 9.653, 23.672], [1.426, 2.003, 21.662], [4.928, 3.252, 23.245], [10.181, 9.651, 23.675], [10.177, 7.209, 23.628], [1.39, 7.451, 19.454], [10.179, 5.842, 22.153], [1.474, 2.33, 19.513], [1.428, 3.254, 23.248], [6.682, 0.589, 22.144], [3.178, 5.842, 22.152], [6.647, 10.088, 18.323], [10.23, 8.682, 19.551], [1.471, 0.909, 18.044], [6.675, 0.831, 20.011], [6.718, 4.78, 18.494], [4.913, 7.497, 19.476], [4.978, 2.213, 19.575], [6.679, 4.4, 23.673], [6.687, 6.105, 20.053], [0.914, 6.463, 17.749], [3.253, 3.388, 19.726], [6.709, 3.377, 19.96], [10.179, 4.399, 23.675], [3.319, 10.152, 18.15], [3.178, 4.4, 23.675], [5.077, 3.596, 18.029], [9.46, 8.521, 12.465], [8.57, 8.926, 16.025], [7.412, 1.341, 15.303], [1.481, 7.726, 16.102], [4.985, 8.88, 17.991], [4.134, 5.708, 14.917], [9.494, 3.927, 14.498], [9.353, 7.212, 13.73], [8.398, 8.675, 17.79], [10.148, 7.599, 15.32], [8.359, 6.068, 18.087], [5.054, 6.086, 18.024], [1.998, 3.359, 15.068], [3.735, 10.236, 16.017], [5.973, 5.649, 14.552], [5.036, 0.883, 18.058], [2.904, 6.584, 16.05], [7.926, 3.049, 14.501], [9.966, 4.566, 16.081], [3.876, 9.396, 14.518], [3.684, 4.175, 15.872]]}, "structure_after_r2SCAN": {"cell_angstrom": [10.5, 10.5, 29.0], "elements": "O Si O O O O Si O O O Si O O Si O O Si Si Si O O Si O O O Si Si O Si O O O Si O O Si Si O O Si O Si O Si O O O O Si Si O O Si O O Si O O Si O O O O O O O Si O O O Si O O O Hf O O O O O Hf O O Hf O O Hf O O O Hf O O O Hf O O O Hf O Hf O O O O O O O O O O O Hf O O Hf Hf Hf O O Hf O O Hf Hf Hf Hf Hf Hf Hf O O O Hf Hf Hf O O O O O O Hf O O O Ti Hg Ti O Ti Ti Ti O O O O Hg O O O O O O Ti O", "tags": "0100100010110011011101001011001101001001100010000001001000010111011011111122122211121122122121122121112221121222221121222221212221111111211112121111111111111111111111", "positions_angstrom": [[7.891, 5.193, 6.463], [9.291, 1.828, 10.516], [6.822, 0.282, 8.193], [1.609, 0.13, 8.144], [1.775, 1.625, 10.428], [0.536, 1.276, 6.022], [8.693, 3.921, 7.128], [8.406, 7.182, 8.165], [3.587, 9.152, 12.057], [0.491, 7.145, 8.057], [8.947, 4.813, 10.206], [7.776, 1.744, 10.002], [2.058, 3.404, 5.514], [9.74, 7.282, 9.103], [10.015, 6.055, 10.145], [6.892, 8.552, 9.983], [4.563, 2.6, 8.402], [2.425, 8.298, 11.267], [2.806, 5.388, 11.713], [7.606, 5.685, 10.558], [5.439, 8.671, 7.896], [10.126, 9.452, 11.218], [3.94, 5.146, 5.375], [1.858, 6.798, 5.784], [3.157, 5.426, 10.139], [4.308, 0.776, 6.073], [6.628, 7.025, 10.577], [1.242, 9.373, 11.169], [6.03, 9.64, 9.047], [7.02, 7.79, 5.99], [5.5, 10.242, 13.03], [3.777, 1.369, 12.006], [7.302, 1.797, 8.459], [9.67, 8.73, 9.823], [4.41, 7.724, 5.629], [0.564, 7.515, 6.461], [6.632, 6.962, 13.757], [9.622, 7.086, 5.833], [4.414, 2.258, 5.325], [2.993, 2.445, 11.089], [9.614, 0.504, 11.437], [1.221, 1.483, 8.946], [6.127, 2.892, 8.5], [3.434, 6.524, 6.111], [3.861, 5.538, 12.918], [3.928, 3.719, 7.447], [5.436, 10.142, 5.716], [4.317, 1.161, 7.665], [8.194, 6.815, 6.584], [3.628, 3.622, 5.858], [8.135, 2.38, 7.175], [1.946, 6.834, 11.89], [0.884, 2.815, 6.443], [3.536, 6.479, 7.72], [10.12, 1.536, 9.157], [1.424, 10.497, 6.522], [8.848, 4.271, 8.688], [2.868, 0.084, 5.785], [5.616, 8.594, 6.28], [9.404, 3.421, 11.016], [0.703, 9.109, 6.203], [6.461, 7.25, 12.168], [2.407, 3.783, 11.825], [5.087, 10.375, 10.183], [10.112, 3.799, 6.354], [3.978, 2.778, 9.87], [3.804, 6.633, 9.282], [1.507, 2.741, 7.959], [5.348, 6.547, 9.727], [7.512, 9.894, 15.56], [4.587, 10.463, 11.744], [3.094, 7.996, 9.818], [2.052, 8.714, 17.102], [7.273, 8.452, 19.145], [10.708, 0.44, 21.579], [8.96, 9.823, 21.292], [8.969, 0.626, 17.588], [7.208, 9.501, 23.104], [8.959, 7.1, 21.1], [8.956, 1.85, 21.093], [10.583, 4.644, 17.599], [8.82, 3.409, 17.427], [8.143, 7.374, 14.239], [5.457, 8.354, 22.681], [10.692, 5.951, 19.462], [10.745, 0.742, 19.429], [1.956, 8.356, 22.685], [1.956, 4.577, 21.295], [9.948, 5.276, 12.914], [5.457, 9.824, 21.29], [8.957, 3.101, 22.679], [10.707, 3.228, 19.108], [8.958, 4.575, 21.293], [2.024, 3.686, 17.39], [8.994, 7.28, 18.997], [3.708, 1.808, 23.048], [3.712, 7.06, 23.057], [5.417, 7.701, 14.524], [7.207, 5.689, 21.584], [3.743, 0.719, 19.392], [10.774, 10.098, 17.702], [2.716, 8.22, 14.354], [5.455, 4.576, 21.294], [7.204, 7.061, 23.052], [7.206, 1.809, 23.047], [3.607, 5.94, 19.22], [0.722, 2.397, 13.809], [5.453, 7.101, 21.097], [3.626, 8.484, 19.091], [5.455, 1.85, 21.093], [10.704, 1.807, 23.052], [1.957, 9.825, 21.292], [3.707, 0.44, 21.578], [1.954, 7.103, 21.102], [10.38, 9.986, 15.595], [8.961, 2.086, 18.999], [8.959, 8.353, 22.683], [3.888, 4.6, 17.616], [3.706, 9.502, 23.105], [1.954, 1.852, 21.095], [5.456, 3.101, 22.679], [10.709, 9.5, 23.108], [10.704, 7.058, 23.061], [1.901, 7.332, 18.975], [10.707, 5.691, 21.587], [1.988, 2.185, 18.96], [1.955, 3.103, 22.681], [7.209, 0.438, 21.577], [3.706, 5.691, 21.586], [7.147, 9.95, 17.762], [10.736, 8.543, 19.053], [1.969, 0.762, 17.49], [7.2, 0.688, 19.438], [7.234, 4.639, 17.935], [5.438, 7.35, 18.911], [5.493, 2.088, 19.011], [7.206, 4.249, 23.106], [7.209, 5.963, 19.487], [1.318, 6.327, 17.285], [3.756, 3.244, 19.169], [7.226, 3.236, 19.391], [10.706, 4.248, 23.109], [3.813, 10.016, 17.663], [3.705, 4.249, 23.108], [5.586, 3.464, 17.468], [9.672, 8.496, 12.425], [9.094, 8.843, 15.496], [7.848, 1.227, 14.81], [1.934, 7.422, 15.787], [5.474, 8.744, 17.437], [4.526, 5.465, 14.627], [9.975, 3.696, 14.05], [9.814, 6.946, 13.42], [8.979, 8.56, 17.249], [10.648, 7.4, 14.93], [8.871, 5.93, 17.527], [5.597, 5.944, 17.459], [2.407, 2.969, 14.712], [4.005, 10.202, 15.565], [6.341, 5.435, 14.213], [5.544, 0.741, 17.504], [3.396, 6.204, 15.928], [8.327, 2.966, 14.067], [10.484, 4.455, 15.551], [4.301, 9.186, 14.214], [4.141, 3.837, 15.328]]}, "run_times": ["melt and quench of 2 cells with the learned potential PET-MAD, 64 runs (166 atoms): 3,304 to 5,383 s each on 4 vCPUs (AMD EPYC, Intel Xeon).", "r²SCAN relaxation, 123 runs (166 atoms): 114 to 1,283 s each on 16 vCPUs (AMD EPYC, Intel Xeon).", "HSE06 single point, 4 runs (166 atoms): 434 to 530 s each on 16 vCPUs (AMD EPYC)."]}